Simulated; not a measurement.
{"title": "Cu dissolved in Nb", "series": ["Cu in elemental metals, between the sites", "Cu in elemental metals, on the host's site", "Guests in Nb, between the sites", "Guests in Nb, on the host's site"], "method": "Plane-wave PAW DFT in our DFT code, in a neutral periodic cell of the ideal crystal, of fixed size, at 0 K, with no zero-point energy or spin–orbit coupling. The learned potential PET-OMat-S 1.0 proposed starting structures, and gives none of the values. r²SCAN relaxed them with quicker settings: a 2×2×2 k-mesh, a smearing of 0.2 eV, coarser grids, larger cores for a host's late metals, and plane waves that fade out around 390 eV. r²SCAN's energies are single points at those structures, on a 5×5×5 mesh (interpolated from a coarser one) with that cutoff at 450 eV and a search for lower electronic and magnetic states, and are extrapolated from a smearing of 0.1 eV to none. PBEsol, RPBE and optB86b-vdW gave single points on the coarse mesh, with spin only where r²SCAN has moments and with those structures stretched to each one's own lattice, and take r²SCAN's correction for the mesh.", "definitions": "A solution energy is that of putting one guest atom in the crystal, and is positive where that costs energy. The guest comes from face-centred cubic Cu. A removed host atom joins the host. A relaxation volume is by how much the defect would swell a free crystal, from the cell's pressure. The strain energy is roughly what that swelling would take off the solution energy, and hasn't been taken off. A route's highest saddle includes the making of any vacancy, and so is its activation energy in equilibrium, along its easiest direction. Routes and sites that aren't listed aren't compared, and may be lower.", "known_errors": "These solution energies haven't been checked against measurements. Fast diffusers' activation energies in Ti and Zr were on average 24% off the measured ones. That misses our mark for the values. In metals, solutes' activation energies by vacancies were on average 6% off the measured ones, and their differences 74%. That misses our mark for the differences. In tests, a final mesh 1.6 times as dense moved 9 solution energies by 0.03 eV on average (0.9% of their size, and 0.06 eV at most). Cells of twice the size moved 15 solution energies by 0.05 eV on average (1.4% of their size, and 0.19 eV at most). VASP in our DFT code's place moved 9 solution energies by 0.01 eV on average (0.3% of their size, and 0.03 eV at most).", "host": {"name": "Nb", "structure": "body-centred cubic", "space_group": "Im-3m (229)", "r²SCAN lattice constants, Å": [3.304, 3.304, 3.304], "r²SCAN bulk modulus, GPa": 175, "supercell": "108 sites, at least 14.02 Å from their images"}, "sites": {"on the Nb site": {"solution energy, eV": {"r²SCAN": 0.41, "PBEsol": 0.39, "RPBE": 0.37, "optB86b-vdW": 0.38}, "agreement": "r²SCAN, PBEsol, RPBE and optB86b-vdW put it from 0.37 to 0.41 eV, a spread of 10% of r²SCAN's value.", "in r²SCAN": {"guest's nearest atoms' distances, Å": {"Nb": [2.85, 2.85, 2.85, 2.85, 2.85, 2.85, 2.86, 2.86, 3.28, 3.28, 3.28, 3.28, 3.28, 3.28]}, "guest's Bader charge, e": -0.87, "guest's Bader volume, Å³": 17.0, "guest's moment, μB": 0.0, "relaxation volume, Å³": -5.8, "those distances in the perfect crystal, Å": {"Nb": [2.86, 2.86, 2.86, 2.86, 2.86, 2.86, 2.86, 2.86, 3.3, 3.3, 3.3, 3.3, 3.3, 3.3]}, "guest's distance from the site, Å": 0.0, "largest move of a host atom, Å": 0.03, "strain energy of the fixed cell, eV": 0.01, "atoms around the guest (x y z from it, Å)": "Nb 1.64 1.64 1.64; Nb 1.64 1.64 -1.64; Nb -1.64 1.64 1.64; Nb -1.64 -1.64 1.64; Nb 1.64 -1.65 -1.64; Nb -1.65 -1.64 -1.64; Nb -1.65 1.65 -1.65; Nb 1.65 -1.65 1.65; Nb 0.00 3.28 0.00; Nb 3.28 0.00 0.00; Nb 0.00 0.00 3.28; Nb -3.28 0.00 0.00; Nb 0.00 0.00 -3.28; Nb 0.00 -3.28 0.00"}}, "added, as an interstitial": {"solution energy, eV": {"r²SCAN": 2.72, "PBEsol": 3.05, "RPBE": 2.85, "optB86b-vdW": 2.98}, "agreement": "r²SCAN, PBEsol, RPBE and optB86b-vdW put it from 2.72 to 3.05 eV, a spread of 12% of r²SCAN's value.", "in r²SCAN": {"form": "The guest lies off the sites, 1.26 Å from the nearest. Empty or shared site: Nb (1.3 Å from the guest). An atom of Nb lies off the sites, 2.27 Å from the guest.", "guest's nearest atoms' distances, Å": {"Nb": [2.27, 2.4, 2.4, 2.65, 2.65]}, "guest's Bader charge, e": -1.1, "guest's Bader volume, Å³": 15.8, "guest's moment, μB": 0.0, "relaxation volume, Å³": 19.3, "atoms around the guest (x y z from it, Å)": "Nb 1.61 0.01 -1.61; Nb -0.97 -1.97 0.97; Nb -0.96 1.98 0.97; Nb -2.50 0.00 -0.88; Nb 0.88 0.00 2.50; Nb -0.70 -1.63 -2.51; Nb 2.51 1.64 0.70; Nb 2.52 -1.63 0.71; Nb -0.70 1.64 -2.52; Nb -2.44 0.00 2.45", "strain energy of the fixed cell, eV": 0.1}}}, "compared": {"lowest of these sites": {"r²SCAN": "Nb site", "PBEsol": "Nb site", "RPBE": "Nb site", "optB86b-vdW": "Nb site"}, "each route's highest saddle over the guest on its lowest site, eV": {"as an interstitial": {"r²SCAN": 2.36, "PBEsol": 2.7, "RPBE": 2.53, "optB86b-vdW": 2.64}, "by vacancies": {"r²SCAN": 3.59, "PBEsol": 3.62, "RPBE": 3.27, "optB86b-vdW": 3.51}}, "lowest of these routes": {"r²SCAN": "as an interstitial", "PBEsol": "as an interstitial", "RPBE": "as an interstitial", "optB86b-vdW": "as an interstitial"}}, "run_times": ["r²SCAN relaxation of the perfect supercell, in our DFT code (108 atoms): 98 s on 16 vCPUs (AMD EPYC).", "r²SCAN single points at the full cutoff, on the fine mesh with a search for lower electronic states, and on the coarse mesh, in our DFT code, 4 runs (108 to 109 atoms): 847 to 1,495 s each on 16 vCPUs (AMD EPYC).", "single points in PBEsol, RPBE, optB86b-vdW, in our DFT code, 3 runs (108 to 109 atoms): 233 to 674 s each on 8 vCPUs (AMD EPYC).", "relaxations of a reference crystal or molecule in each functional, in our DFT code, 4 runs (1 atoms): 4 to 11 s each on 8 vCPUs (AMD EPYC).", "a search for single sites' forms with the learned potential PET-OMat-S 1.0, which only proposes structures (108 atoms): 32 s on 4 vCPUs (Intel Xeon).", "r²SCAN relaxations of one site, in our DFT code (108 atoms): 146 s on 8 vCPUs (AMD EPYC).", "a search for forms and paths with the learned potential PET-OMat-S 1.0, which only proposes structures (109 atoms): 251 s on 8 vCPUs (Intel Xeon).", "a stretch of the search for the lowest path, which is many r²SCAN relaxations and elastic bands, in our DFT code, 4 runs (109 atoms): 1,735 to 3,805 s each on 16 vCPUs (AMD EPYC)."]}